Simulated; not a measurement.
{"formula": "MnBr2", "space_group": "P-3m1", "property": "relaxed structure and ground state", "method": {"name": "RPBE", "program": "dft", "in_general": "The crystal is relaxed with density functional theory in a plane-wave PAW code, using RPBE, a GGA functional, with spin. DFT starts from a learned potential's guess (PET-MAD or PET-OMat) where that lies near the starting structure, and from the starting structure too where the guess goes far. A few collinear magnetic orders are tried wherever a moment survives, and the relaxation keeps the starting symmetry unless such an order lowers it. All this is at 0 K, for perfectly ordered crystals, without zero-point energy, spin–orbit coupling, a Hubbard U or long-range dispersion forces."}, "caution": "Some of these results are doubtful; see the notes after them.", "structure": {"cell": {"a": 3.958, "c": 7.859}, "sites": [["Mn", "1a", 0, 0, 0], ["Br", "2d", "1/3", "2/3", 0.1927]], "relaxed_in": "RPBE", "starting_structure": "a calculated one from the Materials Project", "before_relaxation": {"space_group": "P-3m1", "cell": {"a": 3.871, "c": 6.483}, "sites": [["Mn", "1a", 0, 0, 0], ["Br", "2d", "1/3", "2/3", 0.2321]]}}, "values": {"volume_Å3_per_atom": 35.53, "density_g_per_cm3": 3.35, "formation_energy_eV_per_atom": -0.871, "band_gap_eV": 2.28, "least_direct_gap_eV": 2.3, "magnetic_order": "antiferromagnetic", "net_spin_moment_μB_per_formula_unit": 0.0, "largest_atomic_spin_moment_μB": 4.47}, "notes_on_the_results": {"notes": ["Relaxed MnBr₂: space group P-3m1, 3 atoms in the primitive cell, 35.53 Å³ per atom, 3.35 g/cm³", "Neighbours: Mn has 6 Br at 2.74 Å [MnBr₆ octahedron]. Br has 3 Mn at 2.74 Å. The shortest Mn–Mn distance is 3.96 Å.", "The strongest bonds, judged by their lengths, form layers, and the shortest contact between those is Br–Br at 5.34 Å.", "DFT ends in this structure both from the starting structure and from a learned potential's guess.", "Formation energy: −0.871 eV per atom, from α-Mn (space group I-43m, taken as ferrimagnetic, unlike the real metal) and solid Br₂ (space group Cmce).", "Magnetism: antiferromagnetic, with no net moment. Spins are opposed in 2/3 of the Mn–Mn pairs at 3.96 Å. The moments within atomic spheres, whose radii are about 0.4 of each atom's shortest bond and so grow with it, are Mn ±4.47 μB.", "This is the lowest state found from ten collinear starts. On the structure relaxed from parallel spins, rougher runs with fewer k-points give the states these energies in meV per Mn, by the share of Mn–Mn pairs that are opposed: 2/3 at 3.97 Å, 1/3 at 6.87 Å and none at 7.85 Å, −8.7; this order (2/3 at 3.97 Å, 1/3 at 6.87 Å and all at 7.85 Å), −8.7; 2/3 at 3.97 Å, 2/3 at 6.87 Å and none at 7.85 Å, −7.6; 2/3 at 3.97 Å, 2/3 at 6.87 Å and all at 7.85 Å, −7.5; parallel, 0. With each relaxed and with the full k-points, this state lies 9.1 meV per Mn below parallel spins. The list leaves out further states, from −0.2 up.", "By our own fit to the orders' energies, the Mn–Mn pairs at 3.97 Å favour opposed spins, yet this order has 1/3 of them parallel. So a non-collinear order, which this search leaves out, may be lower.", "This order shifts atoms by up to 0.02 Å, which is averaged out in the structure above.", "Band gap (RPBE): 2.28 eV, indirect. The least direct gap is 2.30 eV. That is in the zone of the magnetic cell, which is 4 times as large as the crystal's primitive cell and folds its bands."], "on_the_method": {"caveats": ["By our own fit to the orders' energies, the Mn–Mn pairs at 3.97 Å favour opposed spins, yet this order has 1/3 of them parallel. So a non-collinear order, which this search leaves out, may be lower.", "Its layers, chains or molecules are all but unbound in this functional, so its volume probably depends on where the relaxation stopped."]}}, "run_times": {"this_calculation": ["RPBE single point, 15 runs (spin-polarised): from 3 s (3 atoms, 288 k-points, light settings) to 10 s (12 atoms, 48 k-points, light settings) on 4 vCPUs, summing to 78 s.", "RPBE relaxation, 6 runs (3 atoms, spin-polarised): from 3 s (75 k-points, 2 steps) to 10 s (144 k-points, 9 steps) on 4 vCPUs, summing to 37 s.", "RPBE relaxation, 2 runs (spin-polarised): 14 s (12 atoms, 144 k-points, 4 steps) and 14 s (6 atoms, 288 k-points, 7 steps) on 16 vCPUs (Intel Xeon).", "RPBE single point with band energies, 3 runs (12 atoms, 144 k-points, spin-polarised): from 12 s (bands at 43 k-points) to 16 s (bands at 25 k-points) on 16 vCPUs, summing to 44 s.", "Together these used 27 vCPU-minutes."]}}